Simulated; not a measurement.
{"formula": "KCaF3", "space_group": "Pnma", "property": "point defect", "of": {"defect": "Nd on Ca's site"}, "method": {"name": "DD-RSH-CAM supercell at one k-point, with the atoms held where r²SCAN left them after a search in PBEsol, and corrected for its size, with the 4f electrons of Nd held in the core, as many as Nd³⁺ has", "program": "VASP 6.6.1, with our DFT code for the band gap and the permittivities, and pydefect 0.10.1 for the correction", "known_error": "This sort of defect wasn't checked systematically, but donors' levels deeper than 0.1 eV were 0.4 eV from measured ones on average, and anion vacancies' 0.2 eV; any level at which the 4f shell of Nd gains or loses an electron is missing, and so is any charge that needs one."}, "notes": ["Charges from +1 to −1 were calculated, in a supercell of 80 atoms whose images lie 12.2 Å apart. There, at one mean-value k-point, away from Γ, VASP relaxed twelve defect structures with PBEsol, and then, with r²SCAN, the best at each charge that the defect held. A relaxation stops, often at its first step in the second functional, once it is predicted to gain under 4 meV more in the first or 8 meV in the second, and that gain is counted. One that runs out of steps may have up to 50 meV left. The size correction (after Kumagai and Oba) uses a static permittivity of 7.2 to 10.0 by axis.", "The 4f electrons of Nd are held in the core, so any band edge, level or trapping that they would bring is left out.", "Only the nearest neighbours are listed, so longer bonds may be left out.", "The remaining notes are on the crystal's structure and ground state.", "The gap of a halide in r²SCAN is typically 25 to 35% too narrow, by our tests."], "caution": "Some of these results are doubtful; see the notes after them.", "values": {"host_band_gap_eV": 13.32, "stable_charges": [1, 0, -1], "transition_levels": [{"charges": "+1/0", "above_valence_band_eV": 11.39, "below_conduction_band_eV": 1.93}, {"charges": "0/-1", "above_valence_band_eV": 11.98, "below_conduction_band_eV": 1.34}]}, "structure": {"cell": {"a": 6.227, "b": 8.697, "c": 6.113}, "sites": [["K", "4c", 0.0422, 0.25, 0.4891], ["Ca", "4a", 0, 0, 0], ["F", "4c", 0.4719, 0.25, 0.5831], ["F", "8d", 0.2096, 0.5443, 0.708]], "relaxed_in": "r²SCAN", "starting_structure": "a calculated one from the Materials Project"}, "ground_state": {"method": "r²SCAN", "program": "our DFT code", "energy_above_hull_meV_per_atom": 1, "magnetic_order": "none"}, "notes_on_the_results": {"notes": ["VASP then ran DD-RSH-CAM on three of the defect's structures and on the perfect cell, with the atoms held. Those are the states that were stable in r²SCAN or might become so, and the hybrid hasn't tested any other charge. The valence-band top is the perfect cell's highest level, moved by r²SCAN's step from its k-point to the true top, and the gap of 13.3 eV is DD-RSH-CAM's by our DFT code. DD-RSH-CAM's share of exact exchange falls from 100% at short range to 50% at long range, which is the inverse of the crystal's electronic permittivity, and is half way between at 0.3 Å.", "As the Fermi level rises through the gap, the defect's charge goes from +1 to 0, then −1. (+1/0) lies 11.39 eV above the valence-band top and 1.93 eV below the conduction-band bottom. (0/−1) lies 11.98 eV above the valence-band top and 1.34 eV below the conduction-band bottom.", "Counting from the valence-band top, the study from r²SCAN's energies, in HSE06's gap of 9.0 eV, has (+1/0) at 8.05 eV; (0/−1) at 8.51 eV. That puts (+1/0) 0.91 eV and (0/−1) 0.45 eV below HSE06's conduction-band bottom.", "At a charge of +1, it has 6 F at 2.27 Å, where Ca had 6 F at 2.24 Å. At a charge of 0, with one unpaired electron and 79% of the atoms' spin on one Nd and one K, it has 6 F at 2.28 to 2.35 Å, where Ca had 6 F at 2.24 Å, and one F atom has moved 1.3 Å off its site. At a charge of −1, it has 6 F at 2.30 to 2.40 Å, where Ca had 6 F at 2.24 Å, and one F atom has moved 1.5 Å off its site.", "At a charge of +1, DD-RSH-CAM leaves a force of 0.8 eV/Å, net of any in the perfect cell, on an atom, so that state might gain up to some tenths of an eV by relaxing.", "In the study in r²SCAN, the last electron at a charge of −1 is bound hardly more deeply, if at all, than one that traps itself in the perfect crystal, which gains 0.39 eV with its self-interaction avoided. So it may belong or pass to the host, and that charge may not be stable. In our tests on seven alkali halides, DD-RSH-CAM's gap was within 0.45 eV of the measured one in five, and 0.8 and 1.3 eV too wide in the two fluorides. So this gap may be too wide, and levels may lie nearer one edge or both than is given.", "The remaining notes are on the crystal's structure and ground state.", "Learned potentials relaxed some other structures of this formula and put them higher, and DFT didn't calculate them, so one may still be lower."]}, "run_times": {"this_property": ["Our DFT code, r²SCAN DFPT permittivity and Born charges with their ground state (20 atoms, 36 k-points, further k-points of its own for the field's response): 13 s on 16 vCPUs (AMD EPYC).", "Our DFT code, RPA@r²SCAN dielectric matrix at one q-point with its ground state (20 atoms, 2 k-points, 1,381 empty bands, 150 eV screening cutoff): 41 s on 16 vCPUs (Intel Xeon).", "Our DFT code, DD-RSH-CAM single point (20 atoms, 3×3×3 k-mesh): 65 s on 16 vCPUs (Intel Xeon).", "Our DFT code, DD-RSH-CAM's screened stand-in single point with band energies (20 atoms, 3×3×3 k-mesh, bands at 2 k-points): 2.3 min on 16 vCPUs (Intel Xeon).", "Our DFT code, r²SCAN single point (20 atoms, 36 k-points): 8 s on 4 vCPUs (AMD EPYC).", "Our DFT code, HSE06 single point with band energies (20 atoms, 3×3×3 k-mesh, bands at 2 k-points): 80 s on 16 vCPUs (AMD EPYC).", "Our DFT code, r²SCAN single point with band energies (20 atoms, 64 k-points, bands at 4 k-points): 18 s on 4 vCPUs (AMD EPYC).", "Our DFT code, r²SCAN DFPT Γ-point phonons, permittivity and Born charges with their ground state (20 atoms, 36 k-points, further k-points of its own for the field's response): 34 s on 16 vCPUs (AMD EPYC).", "pydefect, finite-size charge corrections, 13 runs: 2 to 3 s each on 4 vCPUs, summing to 29 s.", "Its runs, timed or not, include those on the perfect crystal, and the semilocal search for the defect's structures."]}}